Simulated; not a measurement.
{"formula": "BaSm2Se4", "space_group": "Pnma", "property": "Bader charges", "method": {"name": "r²SCAN+rVV10, with Bader's analysis of the density", "program": "our DFT code", "known_error": "In our tests on ten compounds of lanthanides with 4f in the core, our DFT code's charge on the lanthanide was 0.03 to 0.08 e higher than VASP's, and no other element's differed by more."}, "notes": ["A Bader charge is not an oxidation state: in a salt it's usually smaller, and in an alloy it also counts how the atoms share the space.", "Our own script averages the atoms' charges, and gives any maximum of the density on a bond between two like atoms of a non-metal or metalloid to those atoms.", "The remaining notes are on the crystal's structure and ground state.", "Sm is calculated as trivalent, with its 4f electrons held in the core, so their moment and levels are left out. Its PAW file is pslibrary's, regenerated with an added f projector that was set by agreement with VASP.", "Sm's empty 4f level may really lie below the conduction band, and narrow the gap.", "The gap in r²SCAN+rVV10 is typically 20 to 30% too narrow, by our tests."], "caution": "The crystal's structure or ground state is in some doubt; see the notes after the results.", "structure": {"cell": {"a": 12.771, "b": 4.26, "c": 15.315}, "sites": [["Ba", "4c", 0.2438, 0.25, 0.1624], ["Sm", "4c", 0.0722, 0.25, 0.3927], ["Sm", "4c", 0.0772, 0.25, 0.8984], ["Se", "4c", 0.0823, 0.25, 0.5801], ["Se", "4c", 0.2905, 0.25, 0.8292], ["Se", "4c", 0.3687, 0.25, 0.5237], ["Se", "4c", 0.4804, 0.25, 0.2826]], "relaxed_in": "r²SCAN+rVV10", "starting_structure": "a calculated one from the Materials Project"}, "values": {"mean_charges_e": {"Ba": 1.46, "Sm": 1.89, "Se": -1.31}, "mean_basin_volumes_Å3": {"Ba": 27.0, "Sm": 18.7, "Se": 36.0}}, "ground_state": {"method": "r²SCAN+rVV10", "program": "our DFT code", "energy_above_hull_meV_per_atom": 0, "magnetic_order_without_4f_moments": "none"}, "notes_on_the_results": {"notes": ["The remaining notes are on the crystal's structure and ground state.", "Learned potentials relaxed some other structures of this formula and put them higher, and DFT didn't calculate them, so one may still be lower."]}, "run_times": {"this_property": ["Our DFT code, r²SCAN+rVV10 single point with Bader charges (28 atoms, 60 k-points): 47 s on 16 vCPUs (AMD EPYC)."]}}